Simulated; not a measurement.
{"material": "amorphous Ti₆₀Al₃₁Hf₉ oxide", "family": "amorphous high-κ oxides", "design": {"base": "Ti", "second": "Hf", "second_percent": 9, "third": "Al", "third_percent": 31, "fourth": null, "fourth_percent": 0, "nitrogen": 0}, "nominal_atomic_percent": {"Al": 10.9, "Hf": 3.16, "O": 64.85, "Ti": 21.09}, "method": "One cell of this glass, which learned potentials quenched from the melt and DFT then relaxed. One cell's values scatter about the glass's. Springs kept the hot anions from pairing. So fast a quench leaves more disorder than a real glass has, and the composition may really crystallise or unmix. VASP then calculated the cells in r²SCAN+rVV10 at one k-point, without spin. A cell counts as relaxed if no force is over 0.15 eV/Å. A learned potential proposes how the ions follow a strain or a field, and directions in which it slides are pinned. That can leave one cell's modulus a fifth too high. The moduli are Voigt's averages, an upper bound. Neighbours are counted within 1.32 times the cation's usual distance to its three nearest anions, and their means are over the cations. The mean bond length averages each kind of bond's median. The formation energy is from the elements' crystals and molecules, whose runs had their own cutoff and k-meshes, with no correction. The electrons' responses are plain r²SCAN's. The spectrum is of independent electrons on a finer mesh, with the empty bands raised by HSE06's shift. Tauc's line is fitted where α is 30,000 to 200,000 per cm, and no gap is given where it ends well below the cells' lowest transitions. The index is at 633 nm, from ε∞ in a finite field, with that spectrum's dispersion.", "check_against_measurements": {"summary": "Against measurements on dense films and bulk glasses of oxides and oxynitrides, this method's mean error, and its root-mean-square error in a change, were: density 1% low and 5% (45 cases); Young's modulus 18% low and 21% (29 cases); index 1% high and 3% (34 cases); dielectric constant κ 3% low and 37% (76 cases); Tauc gap 13% low and 23% (31 cases, and 1 with no value). Over amorphous materials of all sorts, they were 1% high and 2% for 50 bond lengths, and 1% high and 13% for 53 coordination numbers. No formation energy or thermal conductivity was compared.", "properties": {"density": {"bar": "met", "least_change_taken_as_resolved": "12%"}, "Young's modulus": {"bar": "missed, with an error in a change of 21% (23% among films), against a bar of 11% and 64% for predicting no change", "least_change_taken_as_resolved": "26%"}, "refractive index": {"bar": "missed, with an error in a change of 4.1% among films, against a bar of 3.5% and 19% for predicting no change", "least_change_taken_as_resolved": "7%"}, "dielectric constant κ": {"bar": "missed, with an error in a change of 37% (45% among films), against a bar of 15% and 90% for predicting no change", "least_change_taken_as_resolved": "57%"}, "Tauc gap": {"bar": "missed, with an error in a change of 23%, against a bar of 9% and 39% for predicting no change", "least_change_taken_as_resolved": "26%"}, "mean bond length": {"bar": "missed, with an error in a change of 2.7% among films, against a bar of 2% and 22% for predicting no change", "least_change_taken_as_resolved": "4%"}, "mean coordination number": {"bar": "missed, with an error in a change of 13% (15% among films), against a bar of 10% and 69% for predicting no change", "least_change_taken_as_resolved": "17%"}}}, "atoms_in_the_cell": {"Al": 10, "Hf": 3, "O": 63, "Ti": 21}, "density_g_per_cm3": 4.29, "youngs_modulus_gpa": 137.267, "mean_coordination": 5.324, "mean_bond_length_angstrom": 1.922, "formation_energy_ev_per_atom": -3.319, "static_dielectric_constant": 19.366, "refractive_index": 2.177, "tauc_gap_ev": 4.205, "bulk_modulus_gpa": 106.454, "shear_modulus_gpa": 53.407, "electronic_dielectric_constant": 4.516, "hse06_gap_between_levels_at_gamma_ev": 4.372, "failures": [], "structure_from_the_learned_potential": {"cubic_cell_side_angstrom": 10.298, "positions_angstrom": {"Al": [[6.736, 1.559, 9.224], [9.424, 7.368, 7.108], [0.633, 9.333, 5.736], [6.047, 1.644, 1.731], [1.797, 4.484, 0.281], [1.766, 6.328, 5.63], [6.405, 7.776, 8.356], [0.731, 5.619, 2.674], [8.266, 2.155, 6.752], [9.821, 5.227, 8.587]], "Hf": [[5.996, 4.618, 2.988], [3.333, 8.439, 7.783], [2.819, 0.472, 4.476]], "O": [[2.032, 7.982, 9.305], [3.265, 5.247, 9.72], [1.614, 4.626, 6.121], [2.912, 6.504, 7.032], [3.763, 9.766, 2.571], [4.321, 4.003, 7.498], [7.35, 3.647, 6.757], [7.665, 7.279, 0.702], [7.446, 3.908, 4.215], [6.317, 5.934, 8.911], [9.606, 9.133, 0.018], [5.825, 0.985, 7.838], [9.322, 5.491, 6.919], [2.089, 2.704, 0.049], [0.758, 5.891, 0.822], [7.08, 3.125, 1.596], [7.277, 0.807, 0.472], [5.563, 5.29, 1.1], [3.532, 10.233, 8.835], [2.2, 2.554, 7.616], [8.654, 1.723, 3.443], [0.598, 0.756, 8.83], [4.864, 2.849, 2.609], [4.268, 4.877, 3.931], [6.294, 6.949, 3.305], [8.04, 5.156, 2.015], [1.545, 9.157, 3.998], [0.493, 7.481, 5.961], [3.645, 7.156, 1.556], [9.758, 9.262, 7.237], [1.364, 8.328, 1.683], [9.495, 9.506, 4.561], [1.898, 6.42, 3.857], [9.847, 7.065, 2.781], [8.724, 4.491, 9.67], [5.723, 8.995, 1.259], [0.055, 0.338, 2.041], [7.649, 7.578, 7.002], [8.214, 9.043, 2.486], [2.094, 4.366, 2.158], [9.987, 4.494, 3.765], [7.556, 0.865, 5.784], [4.855, 1.142, 0.459], [9.869, 6.975, 8.819], [6.362, 3.314, 9.322], [6.283, 0.489, 3.071], [5.828, 5.823, 6.164], [2.328, 1.689, 2.858], [7.383, 9.143, 9.036], [10.142, 2.984, 1.479], [1.041, 0.902, 5.52], [2.826, 2.627, 4.947], [2.398, 9.368, 6.353], [5.31, 8.562, 7.055], [8.359, 1.435, 8.365], [1.106, 4.579, 8.845], [2.265, 0.309, 0.541], [4.59, 0.55, 5.321], [6.614, 9.045, 4.792], [9.702, 2.949, 6.088], [4.147, 8.08, 4.23], [8.24, 6.376, 4.768], [4.794, 7.926, 9.395]], "Ti": [[4.019, 9.904, 0.477], [6.724, 7.179, 5.384], [9.327, 10.121, 8.747], [10.263, 9.023, 2.803], [6.007, 4.595, 7.542], [8.032, 6.954, 2.447], [8.784, 4.624, 5.297], [1.304, 2.656, 6.051], [2.681, 4.705, 7.761], [5.883, 10.29, 6.374], [8.809, 3.334, 2.598], [4.457, 6.412, 0.159], [7.531, 9.18, 0.615], [3.287, 3.504, 3.325], [5.467, 8.98, 3.162], [2.257, 1.302, 9.096], [7.966, 0.187, 4.053], [2.789, 7.904, 3.029], [0.644, 7.655, 0.004], [1.21, 1.603, 1.49], [7.149, 4.598, 0.101]]}}, "structure_relaxed_by_dft": {"cubic_cell_side_angstrom": 10.294, "positions_angstrom": {"Al": [[6.771, 1.577, 9.204], [9.42, 7.374, 7.087], [0.636, 9.33, 5.727], [6.045, 1.65, 1.734], [1.784, 4.474, 0.281], [1.768, 6.323, 5.631], [6.419, 7.746, 8.319], [0.736, 5.61, 2.683], [8.287, 2.139, 6.737], [9.815, 5.234, 8.578]], "Hf": [[5.975, 4.615, 2.974], [3.345, 8.429, 7.788], [2.82, 0.477, 4.485]], "O": [[2.053, 7.965, 9.329], [3.266, 5.209, 9.736], [1.626, 4.621, 6.114], [2.901, 6.503, 7.04], [3.737, 9.774, 2.595], [4.332, 4.007, 7.521], [7.37, 3.624, 6.741], [7.648, 7.27, 0.714], [7.429, 3.92, 4.207], [6.419, 5.907, 8.857], [9.6, 9.128, 0.031], [5.829, 0.974, 7.857], [9.306, 5.494, 6.909], [2.074, 2.7, 0.05], [0.76, 5.89, 0.83], [7.066, 3.133, 1.599], [7.234, 0.8, 0.458], [5.571, 5.31, 1.085], [3.538, 10.205, 8.871], [2.2, 2.569, 7.633], [8.624, 1.724, 3.425], [0.622, 0.723, 8.809], [4.866, 2.849, 2.634], [4.247, 4.895, 3.923], [6.285, 6.955, 3.304], [8.023, 5.157, 2.001], [1.538, 9.159, 3.999], [0.492, 7.476, 5.942], [3.629, 7.171, 1.56], [9.759, 9.258, 7.225], [1.357, 8.341, 1.689], [9.492, 9.511, 4.549], [1.901, 6.42, 3.856], [9.851, 7.061, 2.776], [8.749, 4.488, 9.682], [5.685, 8.985, 1.252], [0.036, 0.365, 2.045], [7.652, 7.588, 6.957], [8.206, 9.035, 2.478], [2.083, 4.35, 2.157], [9.982, 4.494, 3.759], [7.554, 0.856, 5.782], [4.791, 1.186, 0.52], [9.876, 6.985, 8.801], [6.385, 3.32, 9.313], [6.267, 0.481, 3.061], [5.844, 5.812, 6.167], [2.319, 1.687, 2.865], [7.386, 9.104, 9.032], [10.121, 3.004, 1.458], [1.048, 0.901, 5.536], [2.843, 2.612, 4.964], [2.406, 9.354, 6.35], [5.309, 8.559, 7.039], [8.381, 1.429, 8.355], [1.104, 4.597, 8.84], [2.232, 0.32, 0.558], [4.599, 0.558, 5.322], [6.603, 9.043, 4.783], [9.703, 2.946, 6.06], [4.148, 8.078, 4.233], [8.241, 6.383, 4.722], [4.82, 7.82, 9.33]], "Ti": [[3.986, 9.942, 0.537], [6.71, 7.164, 5.359], [9.342, 10.103, 8.748], [10.246, 9.04, 2.788], [6.03, 4.567, 7.547], [8.042, 6.946, 2.475], [8.761, 4.626, 5.29], [1.308, 2.658, 6.055], [2.686, 4.698, 7.765], [5.885, 10.29, 6.38], [8.798, 3.339, 2.59], [4.426, 6.407, 0.173], [7.498, 9.147, 0.601], [3.283, 3.5, 3.341], [5.452, 8.972, 3.172], [2.268, 1.299, 9.09], [7.951, 0.183, 4.045], [2.767, 7.914, 3.03], [0.642, 7.647, 0.01], [1.195, 1.632, 1.497], [7.165, 4.625, 0.09]]}}, "run_times": ["melt and quench on the learned potential PET-MAD-S 1.6 (with VASP's single points, to correct its pressure), 6 runs (97 to 102 atoms): 3,142 to 4,219 s each on 4 vCPUs (Intel Xeon).", "r²SCAN+rVV10 relaxation in VASP, 6 runs (97 to 102 atoms): 366 to 2,644 s each on 16 vCPUs (AMD EPYC).", "r²SCAN response to a field in VASP, 4 runs (97 to 102 atoms): 1,403 to 1,726 s each on 16 vCPUs (AMD EPYC).", "r²SCAN+rVV10 force constants in VASP, 4 runs (97 to 102 atoms): 705 to 1,036 s each on 16 vCPUs (AMD EPYC, Intel Xeon).", "r²SCAN+rVV10 elastic constants in VASP, 6 runs (97 to 102 atoms): 1,034 to 2,030 s each on 16 vCPUs (AMD EPYC).", "HSE06 levels in VASP, 4 runs (97 to 102 atoms): 170 to 278 s each on 16 vCPUs (AMD EPYC).", "r²SCAN optical spectrum in VASP, 4 runs (97 to 102 atoms): 388 to 1,734 s each on 16 vCPUs (AMD EPYC, Intel Xeon)."]}